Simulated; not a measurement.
{"formula": "CaCu2Ga", "space_group": "R-3m", "property": "plasma frequency and Fermi velocity", "method": {"name": "r²SCAN", "program": "The DFT code and BoltzTraP2 26.3.1", "known_error": "In our tests on 28 metals, its plasma frequencies missed the measured ones by 13% in the median and were mostly too high, most of all in the magnets Fe and FeSn, at 1.7 and 2.6 times the measured."}, "notes": ["BoltzTraP2 interpolated the bands from 299 irreducible k-points. The sums over the Fermi surface are at 300 K, without spin–orbit coupling. The plasma frequency is Drude's, unscreened. All electrons are taken to have one mean free path λ, which isn't calculated. Correlations that make electrons heavier are left out."], "structure": {"cell": {"a": 4.195, "c": 14.89}, "sites": [["Ca", "3a", 0, 0, 0], ["Cu", "6c", 0, 0, 0.1917], ["Ga", "3b", 0, 0, 0.5]], "relaxed_in": "r²SCAN", "starting_structure": "a calculated one from the Alexandria database"}, "values": {"plasma_frequency_eV": 6.35, "rms_fermi_velocity_1e5_m_per_s": 8.9, "resistivity_times_mean_free_path_1e-16_ohm_m2": 11.5, "lowest_plasma_frequency_eV": 3.53, "highest_plasma_frequency_eV": 7.36, "resistivity_times_mean_free_path_along_best_axis_1e-16_ohm_m2": 8.89, "resistivity_times_mean_free_path_along_worst_axis_1e-16_ohm_m2": 28.0}, "ground_state": {"method": "r²SCAN", "program": "dft", "energy_above_hull_meV_per_atom": 13, "magnetic_order": "none"}, "notes_on_the_results": {"notes": ["The plasma frequency is 7.36 eV in the ab plane and 3.53 along c, with a root mean square of 6.35. On their own k-mesh, these sums have 0.37 states per eV and atom at the Fermi level.", "The resistivity times λ is 8.89 × 10⁻¹⁶ Ω m² in the ab plane and 28.0 along c, with a harmonic mean of 11.5."]}, "run_times": {"this_property": ["r²SCAN single point with band energies, 3 runs (4 atoms, 675 k-points): from 10 s (bands at 146 k-points) to 18 s (bands at 320 k-points) on 4 vCPUs (AMD EPYC), summing to 41 s.", "BoltzTraP2, band interpolation and Boltzmann transport, 2 runs (4 atoms, 3 bands): 7 s (146 irreducible k-points) and 7 s (299 irreducible k-points) on 4 vCPUs (AMD EPYC).", "Together these used 3.7 vCPU-minutes."]}}